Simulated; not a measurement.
{"formula": "C20H24CdCl2N8", "space_group": "P-1", "property": "electric field gradients and quadrupole couplings", "method": {"name": "r²SCAN+rVV10", "program": "dft", "known_error": "In our tests on 74 crystals, 83 quadrupole couplings of various elements lay typically 10% from the measured ones, and within 25% four times in five, though small ones can be far off."}, "notes": ["The gradients are for atoms at rest. Vzz is the tensor's principal value of largest size. A coupling is the size of eQVzz/h, for the isotope's tabulated quadrupole moment Q (Stone, IAEA, INDC(NDS)-0833, 2021). A site's number counts its element's sites in the structure's order.", "Our tests had no ²H, and no ¹⁴N in a molecule. Where water or a CH₃, NH₃ or NH₄ group turns, a measured coupling is an average, and can be far smaller.", "The remaining notes are on the crystal's structure and ground state.", "In a crystal of molecules, the gap in r²SCAN+rVV10 was typically 35 to 45% narrower than by G₀W₀ in our tests."], "caution": "Some of these results are doubtful; see the notes after them.", "values": {"sites": {"Cd": {"Vzz_1e21_V_per_m2": 6.27, "asymmetry": 0.87}, "C1": {"Vzz_1e21_V_per_m2": 2.63, "asymmetry": 0.19}, "C2": {"Vzz_1e21_V_per_m2": -2.19, "asymmetry": 0.84}, "C3": {"Vzz_1e21_V_per_m2": 2.75, "asymmetry": 0.93}, "C4": {"Vzz_1e21_V_per_m2": 1.94, "asymmetry": 0.93}, "C5": {"Vzz_1e21_V_per_m2": -2.13, "asymmetry": 0.86}, "C6": {"Vzz_1e21_V_per_m2": 2.94, "asymmetry": 0.11}, "C7": {"Vzz_1e21_V_per_m2": 3.25, "asymmetry": 0.04}, "C8": {"Vzz_1e21_V_per_m2": -1.74, "asymmetry": 0.96}, "C9": {"Vzz_1e21_V_per_m2": 2.56, "asymmetry": 0.26}, "C10": {"Vzz_1e21_V_per_m2": -2.77, "asymmetry": 0.91}, "N1": {"Vzz_1e21_V_per_m2": -7.34, "asymmetry": 0.25, "isotope": "14N", "quadrupole_coupling_size_MHz": 3.63, "highest_NQR_line_MHz": 2.95}, "N2": {"Vzz_1e21_V_per_m2": -7.55, "asymmetry": 0.27, "isotope": "14N", "quadrupole_coupling_size_MHz": 3.73, "highest_NQR_line_MHz": 3.05}, "N3": {"Vzz_1e21_V_per_m2": -8.23, "asymmetry": 0.32, "isotope": "14N", "quadrupole_coupling_size_MHz": 4.07, "highest_NQR_line_MHz": 3.37}, "N4": {"Vzz_1e21_V_per_m2": -9.03, "asymmetry": 0.25, "isotope": "14N", "quadrupole_coupling_size_MHz": 4.46, "highest_NQR_line_MHz": 3.63}, "H1": {"Vzz_1e21_V_per_m2": 2.87, "asymmetry": 0.1, "isotope": "2H", "quadrupole_coupling_size_MHz": 0.198, "highest_NQR_line_MHz": 0.154}, "H2": {"Vzz_1e21_V_per_m2": 2.84, "asymmetry": 0.07, "isotope": "2H", "quadrupole_coupling_size_MHz": 0.196, "highest_NQR_line_MHz": 0.151}, "H3": {"Vzz_1e21_V_per_m2": 2.9, "asymmetry": 0.05, "isotope": "2H", "quadrupole_coupling_size_MHz": 0.2, "highest_NQR_line_MHz": 0.153}, "H4": {"Vzz_1e21_V_per_m2": 2.81, "asymmetry": 0.1, "isotope": "2H", "quadrupole_coupling_size_MHz": 0.194, "highest_NQR_line_MHz": 0.15}, "H5": {"Vzz_1e21_V_per_m2": 2.85, "asymmetry": 0.1, "isotope": "2H", "quadrupole_coupling_size_MHz": 0.197, "highest_NQR_line_MHz": 0.153}, "H6": {"Vzz_1e21_V_per_m2": 3.78, "asymmetry": 0.18, "isotope": "2H", "quadrupole_coupling_size_MHz": 0.261, "highest_NQR_line_MHz": 0.207}, "H7": {"Vzz_1e21_V_per_m2": 3.39, "asymmetry": 0.18, "isotope": "2H", "quadrupole_coupling_size_MHz": 0.234, "highest_NQR_line_MHz": 0.186}, "H8": {"Vzz_1e21_V_per_m2": 2.85, "asymmetry": 0.06, "isotope": "2H", "quadrupole_coupling_size_MHz": 0.197, "highest_NQR_line_MHz": 0.151}, "H9": {"Vzz_1e21_V_per_m2": 3.35, "asymmetry": 0.2, "isotope": "2H", "quadrupole_coupling_size_MHz": 0.232, "highest_NQR_line_MHz": 0.185}, "H10": {"Vzz_1e21_V_per_m2": 2.81, "asymmetry": 0.1, "isotope": "2H", "quadrupole_coupling_size_MHz": 0.194, "highest_NQR_line_MHz": 0.15}, "H11": {"Vzz_1e21_V_per_m2": 3.32, "asymmetry": 0.19, "isotope": "2H", "quadrupole_coupling_size_MHz": 0.23, "highest_NQR_line_MHz": 0.183}, "H12": {"Vzz_1e21_V_per_m2": 2.89, "asymmetry": 0.06, "isotope": "2H", "quadrupole_coupling_size_MHz": 0.2, "highest_NQR_line_MHz": 0.153}, "Cl": {"Vzz_1e21_V_per_m2": 4.86, "asymmetry": 0.06, "Vzz_axis": "at 62° to the line to its nearest atom, an H", "isotope": "35Cl", "quadrupole_coupling_size_MHz": 9.61, "highest_NQR_line_MHz": 4.81}}}, "structure": {"cell": {"a": 7.77, "b": 8.561, "c": 10.309, "alpha": 68.16, "beta": 68.64, "gamma": 63.93}, "sites": [["Cd", "1a", 0, 0, 0], ["C", "2i", 0.0563, 0.5325, 0.7725], ["C", "2i", 0.1374, 0.1226, 0.6559], ["C", "2i", 0.1309, 0.3662, 0.1592], ["C", "2i", 0.1392, 0.2413, 0.0973], ["C", "2i", 0.1991, 0.6796, 0.84], ["C", "2i", 0.2216, 0.5552, 0.7736], ["C", "2i", 0.2308, 0.1936, 0.5175], ["C", "2i", 0.3758, 0.1057, 0.7488], ["C", "2i", 0.402, 0.223, 0.4951], ["C", "2i", 0.4807, 0.1767, 0.6123], ["N", "2i", 0.0205, 0.78, 0.9025], ["N", "2i", 0.2086, 0.0817, 0.7694], ["N", "2i", 0.3006, 0.382, 0.1558], ["N", "2i", 0.3446, 0.8073, 0.4034], ["H", "2i", 0.0038, 0.0965, 0.6782], ["H", "2i", 0.0698, 0.4354, 0.7221], ["H", "2i", 0.1719, 0.2235, 0.4272], ["H", "2i", 0.2811, 0.1571, 0.0458], ["H", "2i", 0.324, 0.701, 0.8444], ["H", "2i", 0.2884, 0.7344, 0.4987], ["H", "2i", 0.2869, 0.5042, 0.1593], ["H", "2i", 0.3686, 0.4741, 0.7258], ["H", "2i", 0.3199, 0.8022, 0.315], ["H", "2i", 0.4308, 0.0669, 0.8432], ["H", "2i", 0.4203, 0.3319, 0.0795], ["H", "2i", 0.4771, 0.2768, 0.3871], ["Cl", "2i", 0.3213, 0.7861, 0.0971]], "relaxed_in": "r²SCAN+rVV10", "starting_structure": "a measured one from the Crystallography Open Database"}, "ground_state": {"method": "r²SCAN+rVV10", "program": "dft", "energy_above_hull_meV_per_atom": 166, "magnetic_order": "none"}, "notes_on_the_results": {"notes": ["By Löwdin's projections, Cl's p orbital along the axis of Vzz holds 1.87 electrons, and the two across it 1.92 each on average. These counts move charge from anions to cations, so they compare only between sites with like neighbours, and to about 0.03 electron. In our tests an imbalance of under 0.2 electron followed the gradient poorly.", "Where the asymmetry is near 1, Vzz's sign and axis say little.", "The remaining notes are on the crystal's structure and ground state.", "Its volume ends 6% smaller than in the measured structure from which it began. The calculation leaves out thermal and zero-point expansion."]}, "run_times": {"this_property": ["r²SCAN+rVV10 single point with electric field gradients (55 atoms, 80 k-points): 27 s on 16 vCPUs (AMD EPYC).", "r²SCAN+rVV10 single point (55 atoms, 80 k-points): 34 s on 16 vCPUs (AMD EPYC).", "Together these used 16 vCPU-minutes."]}}